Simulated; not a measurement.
{"formula": "RbPuH2Br8", "space_group": "P-1", "property": "Bader charges", "method": {"name": "r²SCAN+rVV10, with Bader's analysis of the density", "program": "our DFT code", "known_error": "In our tests on over 100 crystals, our DFT code's and VASP's mean charges of an element differed by 0.01 e in the median, and by about 0.3 e at most, in perchlorates, where our DFT code's match a calculation with all the electrons."}, "notes": ["Sites are numbered by element in the order of the structure's list, and are given only where an element's atoms differ by 0.05 e or more.", "A Bader charge is not an oxidation state: in a salt it's usually smaller, and in an alloy it also counts how the atoms share the space.", "Our own script averages the atoms' charges, and gives any maximum of the density on a bond between two like atoms of a non-metal or metalloid to those atoms.", "The values leave out spin–orbit coupling.", "The remaining notes are on the crystal's structure and ground state.", "A partly filled 5f shell has several states in r²SCAN, and a calculation can end in one that is up to 0.1 eV per atom above the lowest, with another gap and another ranking of the magnetic orders.", "r²SCAN puts the filled 5f levels of plutonium too high and the empty ones too low, so the real gap may be much wider than r²SCAN's, as it was by 1.5 to 2 eV in our tests of three dioxides.", "r²SCAN+rVV10 can choose the wrong magnetic order, or give one to a crystal that really has none."], "caution": "The crystal's structure or ground state is in some doubt; see the notes after the results.", "values": {"mean_charges_e": {"Rb": 0.88, "Pu": 2.04, "H": 0.21, "Br": -0.42}, "charges_of_unlike_sites_e": {"Br1": -0.24, "Br2": -0.45, "Br3": -0.5, "Br4": -0.48}, "mean_basin_volumes_Å3": {"Rb": 29.8, "Pu": 17.9, "H": 4.9, "Br": 37.6}}, "structure": {"cell": {"a": 6.643, "b": 8.14, "c": 6.852, "alpha": 85.95, "beta": 98.77, "gamma": 101.56}, "sites": [["Rb", "1a", 0, 0, 0], ["Pu", "1e", 0.5, 0.5, 0], ["H", "2i", 0.3768, 0.8124, 0.6033], ["Br", "2i", 0.2, 0.8956, 0.5572], ["Br", "2i", 0.1275, 0.4331, 0.7857], ["Br", "2i", 0.4245, 0.7854, 0.1184], ["Br", "2i", 0.3453, 0.324, 0.3114]], "relaxed_in": "r²SCAN+rVV10", "starting_structure": "a calculated one from the Alexandria database"}, "ground_state": {"method": "r²SCAN+rVV10", "program": "our DFT code", "energy_above_hull_meV_per_atom": 44, "magnetic_order": "antiferromagnetic"}, "notes_on_the_results": {"notes": ["The remaining notes are on the crystal's structure and ground state.", "The crystal's relaxation moved far from the starting structure.", "The crystal's strongest bonds, judged by their lengths, formed layers before its relaxation, and now form a three-dimensional network.", "The ground state's moments on plutonium are the spins alone, without the orbital moments that spin–orbit coupling brings. The real moments on plutonium, and their order, may be quite different, or they may vanish."]}, "run_times": {"this_property": ["Our DFT code, r²SCAN+rVV10 single point with Bader charges (24 atoms, 60 k-points, spin-polarised): 7.3 min on 16 vCPUs (Intel Xeon)."]}}